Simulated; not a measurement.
{"formula": "CuSiO3", "space_group": "R-3", "property": "dielectric response", "method": {"name": "PBEsol+U (U = 7 eV on Cu) perturbation theory, at 0 K, in its magnetic order", "program": "dft", "known_error": "In our tests of PBEsol on magnetic insulators, nearly all with a U, the electronic permittivity was typically 17% above the measured one (17 crystals, whose mean errors ran from 5 to 40%), and the static one typically 15% off, mostly too high, and at worst by about 43% (19, many measured at room temperature)."}, "notes": ["The indices and the reflectance, at normal incidence, hold well below the gap and above the vibrations, and the polarisability is by Clausius and Mossotti's relation. A single permittivity is a mean over directions, and the single index and the reflectance follow from the mean electronic permittivity. The principal indices are listed lowest first, and the birefringence is their spread.", "Tensors have x along a and y in the plane of a and b, and a Born tensor is that of the atom at its site's listed position, with a row for each direction of the field. An element's sites are numbered in the structure's order.", "The listed frequencies are harmonic, at Γ and transverse, with each degenerate set given once. Stability away from Γ wasn't calculated.", "The remaining notes are on the crystal's structure and ground state.", "r²SCAN can choose the wrong magnetic order, or give one to a crystal that really has none."], "caution": "The crystal's structure or ground state is in some doubt; see the notes after the results.", "values": {"static_permittivity": 4.44, "electronic_permittivity": 2.88, "ionic_permittivity": 1.56, "refractive_index": 1.7, "principal_refractive_indices": [1.67, 1.67, 1.752], "birefringence": 0.082, "reflectance_below_the_gap": 0.067, "electronic_polarisability_Å3_per_formula_unit": 7.21, "static_permittivity_tensor": [[4.41, 0, 0], [0, 4.41, 0], [0, 0, 4.51]], "electronic_permittivity_tensor": [[2.79, 0, 0], [0, 2.79, 0], [0, 0, 3.07]], "born_charges_e": [{"site": "Cu", "mean": 1.68, "tensor": [[1.07, -0.7, -0.41], [-0.64, 1.96, -0.17], [-0.63, -0.37, 2.01]]}, {"site": "Si", "mean": 3.34, "tensor": [[3.48, 0.52, 0.21], [0.28, 3.57, 0.1], [0.65, 0.45, 2.97]]}, {"site": "O1", "mean": -1.62, "tensor": [[-1.14, 0.26, -0.31], [0.33, -1.93, -0.34], [-0.26, -0.35, -1.79]]}, {"site": "O2", "mean": -1.63, "tensor": [[-1.06, 0.26, 0.42], [0.29, -1.82, 0.62], [0.5, 0.71, -2.01]]}, {"site": "O3", "mean": -1.77, "tensor": [[-2.99, -0.34, -0.36], [-0.27, -1.14, -0.16], [-0.32, -0.2, -1.18]]}], "infrared_active_frequencies_cm-1": [87, 114, 137, 170, 170, 206, 231, 238, 241, 275, 325, 378, 392, 395, 434, 472, 541, 542, 576, 596, 681, 796, 842, 886, 912, 914, 1012, 1025], "permittivity_that_each_adds": [0.0, 0.0, 0.01, 0.0, 0.02, 0.09, 0.08, 0.0, 0.0, 0.05, 0.03, 0.04, 0.12, 0.02, 0.07, 0.02, 0.09, 0.17, 0.1, 0.01, 0.0, 0.07, 0.01, 0.16, 0.11, 0.13, 0.13, 0.0], "other_optical_frequencies_cm-1": [82, 90, 115, 135, 174, 183, 199, 205, 211, 226, 286, 294, 320, 345, 395, 422, 442, 450, 481, 529, 580, 584, 654, 754, 873, 893, 967, 968, 983, 1027], "highest_polar_longitudinal_frequency_cm-1": 1071}, "structure": {"cell": {"a": 14.459, "c": 7.736}, "sites": [["Cu", "18f", 0.0101, 0.4089, 0.4448], ["Si", "18f", 0.0423, 0.825, 0.5373], ["O", "18f", 0.0166, 0.7173, 0.4304], ["O", "18f", 0.0574, 0.5544, 0.3751], ["O", "18f", 0.0707, 0.1817, 0.4154]], "relaxed_in": "r²SCAN", "starting_structure": "a measured one from the Crystallography Open Database"}, "ground_state": {"method": "r²SCAN", "program": "dft", "energy_above_hull_meV_per_atom": 50, "magnetic_order": "antiferromagnetic"}, "notes_on_the_results": {"notes": ["Perturbation theory here doesn't take r²SCAN with spin, so the crystal was relaxed again in PBEsol+U, with a U of 7 eV on Cu. These results are for that crystal, and the structure that is given is the one from which it began. The new cell is 0.8% larger, and its gap on the k-mesh is 2.23 eV.", "Of the 1.56 that the ions add to the mean permittivity, 0.17 comes from the vibration at 542 cm⁻¹ (kinetic energy 80% O and 14% Cu), 0.16 from that at 886 cm⁻¹ (62% O and 38% Si) and 0.13 from that at 914 cm⁻¹ (59% O and 41% Si). The lowest vibration that adds 0.1 or more is at 392 cm⁻¹ (67% O and 30% Si), and adds 0.12. The polar vibrations' mean frequency, weighted by what each adds and taken over inverse squares, is 430 cm⁻¹. That leaves out those under 206 cm⁻¹, which together add only 0.04.", "The lowest optical vibration's kinetic energy is 50% O, 31% Cu and 19% Si, and the highest one's 79% O and 21% Si.", "The structure's symmetry forbids piezoelectricity.", "The remaining notes are on the crystal's structure and ground state.", "Without a U, the gap in r²SCAN of a compound with moments on an open d shell can be several times too narrow."]}, "run_times": {"this_property": ["PBEsol+U single point, 3 runs (60 atoms, spin-polarised): from 20 s to 57 s (both of those: 3×3×3 k-mesh) on 16 vCPUs (AMD EPYC), summing to 1.8 min.", "PBEsol+U search for the lowest filling of the orbitals (60 atoms, 4 k-points, spin-polarised, light settings): 26 s on 4 vCPUs (AMD EPYC).", "PBEsol+U relaxation (60 atoms, 3×3×3 k-mesh, spin-polarised, 7 steps): 85 s on 16 vCPUs (AMD EPYC).", "PBEsol+U single point with band energies, 2 runs (60 atoms, 54 k-points, spin-polarised): 33 s (bands at 6 k-points) and 1.7 min (bands at 39 k-points) on 16 vCPUs (AMD EPYC).", "PBEsol+U DFPT Γ-point phonons, permittivity and Born charges with their ground state (60 atoms, 3×3×3 k-mesh, 4×4×4 k-mesh for the field's response in a reduced basis, spin-polarised): 3.5 h on 32 vCPUs (Intel Xeon).", "Together these used 114 vCPU-hours."]}}